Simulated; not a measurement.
{"material": "amorphous SiO₂/largely crystalline HfO₂ with an oxide layer of 50% Al and 50% Ta, at 10.9×10¹⁴ cations/cm²", "family": "thinner and thicker dipole layers between amorphous silica and largely crystalline hafnia", "design": {"dopant": "Ta", "codopant": "Al", "share": 50, "cations": 12}, "added_cations_1e14_per_cm2": {"Al": 5.44, "Ta": 5.44}, "method": "Learned potentials made this structure. NEP89 quenched the two films, and PET-MAD relaxed them, and then, with every mass set to 25 u, melted the middle of the stack at 5000 K, held it at 3200 K for 4.5 ps, cooled it to 1400 K in 9 ps and then to 100 K, and relaxed it. r²SCAN at 500 eV (PAW, Γ point, dipole correction) then relaxed it for up to 12 steps, towards 0.12 eV/Å. Atoms tagged 0 stayed where the potentials put them, and those tagged 2 moved as one body. The undoped stacks' and crystalline oxides' values were calculated beforehand in the DFT code, with the same PAW files. A threshold shift is the vacuum step of a blank, which is the same stack with a layer of HfO₂, less this stack's. The blank's layer has as many cations as this one. What HSE06 adds to the blank is taken from a blank with eight. No cell was tested for whether bonds still join the silica to the hafnia.", "check_against_measurements": "At this dose the method failed its check. With La, Al and Y, mean shifts from the blank were 0.37 V off, where predicting no shift gives 0.29, though the three came out in the measured order. From the stack with no layer, which wasn't the check's zero, they were 0.20 V off. The measured values were interpolated or scaled from other doses, and the other elements and quantities are unchecked at this one. Measured with Al alone, in other stacks: +40 mV for each 10¹⁴/cm² (Suarez-Segovia et al., IEEE Electron Device Letters), and +0.12 V for 0.56 nm of its oxide (Zheng et al., IEEE Transactions on Electron Devices, 2022). Measured with Ta alone, in other stacks: about +0.1 V from a cap of unknown dose (Sato et al., VLSI Symposium 2008).", "limits": "There is no silicon channel, gate metal or fixed charge, and the layer was put at the interface by hand. The potentials have no explicit long-range electrostatics. PET-MAD's energies favour large dipoles more than r²SCAN's do, so it probably exaggerates differences between layers. The slab's free faces can set its gap. The melt's height is fixed by an assumed volume for each oxide, which the added thickness mostly repeats.", "note": "This is one small glass. Its step scatters from glass to glass by 0.6 to 1.2 V, depending on the layer, so only the mean of many is a prediction. A state's shares are as the DFT code divides it among the atoms, and another division would give other shares.", "zero_of_the_shifts": "The blank only adds HfO₂ to HfO₂, which should shift nothing, yet its vacuum step lies 0.41 ± 0.05 V from that of the stack with no layer, for an unknown cause. So the zero of these shifts is unsure by about that much, and those from the blank were mostly more negative than the measured ones.", "threshold_shift_of_all_cells_V": {"mean": 0.024, "standard_error": 0.073, "cells": 128, "mean_from_the_stack_with_no_layer": 0.434}, "r2SCAN": {"vacuum_step_hafnia_less_silica_eV": -0.896, "slab_gap_eV": 3.369, "highest_filled_state_shares": {"Si": 0.0, "O": 0.94, "Hf": 0.06, "Ta": 0.0, "Al": 0.0}, "lowest_empty_state_shares": {"Si": 0.02, "O": 0.35, "Hf": 0.05, "Ta": 0.57, "Al": 0.01}, "threshold_shift_V": -0.607, "largest_force_left_eV_per_angstrom": 0.048, "dopants": {"Al": {"effective_coordination_number": 4.13, "oxygen_bond_angstrom": 1.787, "share_of_its_oxygens_on_Si": 0.2, "share_of_its_oxygens_on_Hf": 0.55}, "Ta": {"effective_coordination_number": 4.77, "oxygen_bond_angstrom": 1.908, "share_of_its_oxygens_on_Si": 0.36, "share_of_its_oxygens_on_Hf": 0.32}}, "Si_O_Si_bridges": 41, "oxygens_on_one_Si": 14, "O_O_bonds": 0}, "structure_from_the_learned_potentials": {"cell_angstrom": [10.5, 10.5, 30.0], "elements": "Si O O Si O O Si O O O O O O O O O O O Si Si O Si O O O O Si Si O O Si O O Si Si O Si O Si Si O O O O Si Si O O O O O O O Si Si O O O Si Si Si O O Si O O O Si O O O Si O O O O Hf O O O O Hf O O O O Hf O O O O O O Hf O Hf O O Hf O O O O Hf Hf Hf Hf Hf O Hf Hf Hf Hf O Hf Hf Hf O Hf O O O O Hf O Hf O O O O O O O O O O Hf O O Hf O Hf O O O O O Ta O O O Al O Ta O Al O Al O Ta Ta O O O O Al O Al O O O O Al O O O O Ta O Ta", "tags": "001001101000110110010000100110111011001001111000011011011100100101110101111211211112112222121222212212221121211121221122111221112212122211222112111111111111111111111111111111111111", "positions_angstrom": [[9.808, 4.388, 5.875], [6.827, 3.411, 7.669], [9.382, 7.25, 12.096], [0.954, 9.727, 6.323], [6.502, 7.398, 5.327], [4.974, 6.728, 9.749], [2.92, 4.468, 9.016], [2.878, 5.903, 8.231], [8.629, 7.868, 9.591], [0.759, 0.532, 5.337], [5.803, 4.938, 5.879], [9.678, 7.114, 7.331], [9.119, 8.279, 14.877], [3.097, 1.216, 11.484], [9.866, 4.404, 7.49], [3.115, 8.348, 9.138], [8.504, 1.817, 11.594], [4.779, 7.23, 7.164], [6.358, 0.833, 6.311], [9.547, 0.776, 10.866], [8.28, 4.0, 5.481], [10.03, 7.358, 5.767], [0.396, 3.266, 5.382], [7.738, 0.859, 7.209], [6.858, 3.627, 10.197], [0.888, 8.255, 5.641], [6.811, 3.658, 6.073], [8.891, 6.667, 10.661], [1.535, 9.634, 10.591], [4.859, 0.7, 7.027], [10.316, 4.339, 9.013], [5.971, 7.729, 12.113], [5.237, 5.215, 11.922], [3.263, 0.778, 7.461], [5.814, 3.121, 9.039], [3.078, 4.66, 10.63], [3.914, 7.117, 8.507], [10.159, 9.804, 7.345], [4.71, 1.494, 11.51], [6.037, 6.415, 6.522], [4.265, 3.652, 8.488], [8.638, 4.348, 12.134], [5.292, 1.794, 9.984], [1.397, 3.908, 8.921], [2.077, 5.441, 11.63], [0.844, 1.93, 6.187], [7.196, 6.24, 7.681], [6.655, 10.052, 5.33], [10.175, 5.834, 5.201], [0.567, 1.385, 10.707], [9.937, 5.706, 9.849], [2.39, 1.992, 6.75], [1.737, 6.9, 10.962], [2.005, 0.693, 10.408], [7.415, 8.677, 5.724], [9.494, 9.922, 11.744], [9.396, 3.257, 9.76], [2.824, 0.912, 9.023], [9.21, 0.554, 7.856], [8.287, 7.394, 8.099], [8.282, 3.328, 10.944], [6.299, 2.237, 5.466], [8.869, 8.301, 5.08], [2.444, 8.319, 10.624], [10.222, 1.77, 7.387], [7.383, 6.098, 10.731], [5.272, 0.113, 12.274], [5.86, 6.418, 11.079], [7.6, 8.695, 7.366], [8.962, 0.414, 9.418], [2.43, 9.941, 6.991], [9.755, 7.971, 16.362], [6.333, 2.67, 20.571], [9.932, 7.965, 20.752], [7.784, 8.327, 19.673], [6.328, 9.021, 24.909], [4.569, 6.619, 20.804], [7.322, 0.929, 15.133], [2.83, 9.024, 24.911], [9.715, 2.7, 20.834], [9.894, 0.169, 21.227], [9.728, 9.501, 19.449], [6.376, 5.868, 21.316], [4.575, 6.618, 22.907], [6.024, 9.364, 17.249], [0.548, 0.719, 18.965], [4.573, 2.62, 24.483], [9.826, 6.582, 24.868], [1.076, 9.343, 23.098], [2.826, 3.769, 24.921], [8.055, 5.51, 19.12], [6.324, 1.327, 24.854], [1.663, 6.004, 18.872], [2.827, 10.458, 23.378], [1.069, 1.372, 22.898], [6.328, 10.458, 23.381], [4.572, 1.368, 22.897], [1.258, 8.54, 19.05], [9.828, 10.462, 23.384], [9.828, 9.026, 24.916], [9.954, 5.53, 21.281], [4.578, 9.341, 23.092], [8.077, 1.371, 22.902], [4.578, 7.874, 24.488], [0.935, 1.734, 20.762], [8.047, 1.674, 20.835], [1.074, 2.62, 24.488], [2.909, 4.37, 19.361], [6.321, 3.769, 24.911], [1.077, 6.814, 20.739], [8.263, 6.57, 20.733], [4.726, 7.807, 16.285], [8.079, 7.874, 24.488], [1.974, 1.739, 16.439], [6.325, 5.209, 23.387], [2.825, 5.21, 23.393], [3.136, 9.349, 19.687], [3.063, 2.763, 20.658], [1.077, 7.876, 24.493], [9.825, 1.33, 24.858], [3.629, 8.09, 14.436], [2.692, 0.203, 21.156], [10.019, 0.129, 14.122], [9.827, 5.212, 23.394], [8.08, 6.62, 22.906], [1.983, 6.796, 14.65], [8.092, 0.437, 19.22], [6.341, 0.138, 21.249], [8.077, 4.094, 23.101], [8.081, 9.343, 23.095], [2.773, 5.381, 21.234], [2.827, 6.581, 24.864], [4.998, 8.385, 19.936], [2.822, 1.327, 24.849], [1.076, 4.096, 23.106], [6.33, 6.579, 24.858], [6.404, 9.711, 19.279], [0.105, 5.553, 14.477], [4.572, 4.092, 23.096], [8.075, 2.623, 24.488], [9.824, 3.771, 24.92], [4.692, 1.614, 20.819], [3.441, 8.473, 17.698], [1.073, 6.623, 22.91], [5.777, 9.099, 14.762], [1.187, 3.137, 19.132], [3.039, 6.447, 16.318], [4.502, 4.353, 13.487], [1.106, 8.257, 13.48], [9.403, 9.029, 17.472], [0.834, 4.534, 11.986], [9.614, 4.813, 15.814], [4.634, 0.972, 15.927], [9.072, 1.446, 14.961], [2.886, 5.679, 13.072], [7.744, 5.882, 17.528], [5.361, 3.517, 15.235], [1.986, 7.368, 17.711], [2.82, 7.894, 21.023], [9.894, 8.771, 13.2], [0.605, 2.219, 17.59], [9.233, 6.466, 16.739], [6.147, 6.385, 16.856], [3.009, 3.522, 14.473], [7.834, 4.585, 16.183], [6.199, 4.988, 15.695], [0.067, 3.87, 16.899], [10.064, 4.44, 13.141], [9.538, 3.232, 14.418], [9.559, 1.387, 16.727], [0.887, 7.721, 16.264], [5.358, 5.824, 14.42], [6.056, 10.468, 15.862], [3.491, 8.579, 11.812], [4.572, 0.373, 19.236], [4.955, 2.718, 12.554], [3.716, 3.43, 17.636], [3.708, 2.573, 16.019], [4.48, 5.522, 19.204], [4.88, 8.906, 13.031]]}, "structure_after_r2SCAN": {"cell_angstrom": [10.5, 10.5, 30.0], "elements": "Si O O Si O O Si O O O O O O O O O O O Si Si O Si O O O O Si Si O O Si O O Si Si O Si O Si Si O O O O Si Si O O O O O O O Si Si O O O Si Si Si O O Si O O O Si O O O Si O O O O Hf O O O O Hf O O O O Hf O O O O O O Hf O Hf O O Hf O O O O Hf Hf Hf Hf Hf O Hf Hf Hf Hf O Hf Hf Hf O Hf O O O O Hf O Hf O O O O O O O O O O Hf O O Hf O Hf O O O O O Ta O O O Al O Ta O Al O Al O Ta Ta O O O O Al O Al O O O O Al O O O O Ta O Ta", "tags": "001001101000110110010000100110111011001001111000011011011100100101110101111211211112112222121222212212221121211121221122111221112212122211222112111111111111111111111111111111111111", "positions_angstrom": [[9.808, 4.388, 5.875], [6.827, 3.411, 7.669], [9.522, 7.283, 12.042], [0.954, 9.727, 6.323], [6.502, 7.398, 5.327], [5.024, 6.766, 9.701], [2.941, 4.468, 9.001], [2.878, 5.903, 8.231], [8.699, 7.924, 9.557], [0.759, 0.532, 5.337], [5.803, 4.938, 5.879], [9.678, 7.114, 7.331], [9.372, 8.399, 14.792], [3.139, 1.288, 11.464], [9.866, 4.404, 7.49], [3.118, 8.371, 9.084], [8.535, 1.89, 11.596], [4.779, 7.23, 7.164], [6.358, 0.833, 6.311], [9.546, 0.827, 10.86], [8.28, 4.0, 5.481], [10.03, 7.358, 5.767], [0.396, 3.266, 5.382], [7.738, 0.859, 7.209], [6.865, 3.652, 10.198], [0.888, 8.255, 5.641], [6.811, 3.658, 6.073], [9.001, 6.724, 10.615], [1.59, 9.662, 10.642], [4.859, 0.7, 7.027], [10.355, 4.368, 9.002], [6.176, 7.86, 11.929], [5.401, 5.351, 11.88], [3.263, 0.778, 7.461], [5.83, 3.144, 9.026], [3.193, 4.684, 10.592], [3.914, 7.117, 8.507], [10.159, 9.804, 7.345], [4.753, 1.572, 11.447], [6.037, 6.415, 6.522], [4.265, 3.652, 8.488], [8.704, 4.437, 12.104], [5.328, 1.796, 9.911], [1.424, 3.901, 8.922], [2.201, 5.476, 11.585], [0.844, 1.93, 6.187], [7.196, 6.24, 7.681], [6.655, 10.052, 5.33], [10.175, 5.834, 5.201], [0.581, 1.405, 10.71], [10.044, 5.764, 9.802], [2.39, 1.992, 6.75], [1.848, 6.931, 10.933], [2.029, 0.729, 10.422], [7.415, 8.677, 5.724], [9.455, 9.96, 11.702], [9.412, 3.316, 9.758], [2.828, 0.912, 9.022], [9.21, 0.554, 7.856], [8.287, 7.394, 8.099], [8.303, 3.397, 10.94], [6.299, 2.237, 5.466], [8.869, 8.301, 5.08], [2.525, 8.361, 10.599], [10.222, 1.77, 7.387], [7.498, 6.118, 10.604], [5.369, 0.232, 12.201], [5.996, 6.516, 10.979], [7.6, 8.695, 7.366], [8.952, 0.473, 9.415], [2.43, 9.941, 6.991], [10.066, 8.059, 16.25], [6.844, 2.79, 20.341], [10.439, 8.089, 20.591], [8.278, 8.436, 19.52], [6.872, 9.153, 24.696], [5.092, 6.736, 20.591], [7.696, 0.939, 14.956], [3.374, 9.156, 24.698], [10.235, 2.813, 20.585], [10.427, 0.297, 21.029], [10.225, 9.615, 19.293], [6.893, 5.998, 21.108], [5.119, 6.75, 22.693], [6.463, 9.396, 17.04], [1.016, 0.826, 18.766], [5.117, 2.752, 24.27], [10.371, 6.714, 24.655], [1.621, 9.475, 22.884], [3.371, 3.901, 24.707], [8.528, 5.576, 18.966], [6.868, 1.46, 24.64], [2.122, 6.115, 18.686], [3.371, 10.59, 23.164], [1.613, 1.504, 22.685], [6.873, 10.591, 23.168], [5.117, 1.5, 22.684], [1.722, 8.669, 18.855], [10.372, 10.594, 23.17], [10.372, 9.158, 24.702], [10.492, 5.646, 21.065], [5.122, 9.473, 22.879], [8.621, 1.504, 22.688], [5.123, 8.006, 24.274], [1.456, 1.854, 20.559], [8.551, 1.802, 20.627], [1.618, 2.752, 24.275], [3.4, 4.503, 19.173], [6.866, 3.901, 24.697], [1.579, 6.94, 20.559], [8.781, 6.68, 20.545], [5.091, 7.832, 16.07], [8.624, 8.007, 24.275], [2.371, 1.82, 16.292], [6.869, 5.341, 23.174], [3.37, 5.342, 23.18], [3.649, 9.456, 19.471], [3.593, 2.886, 20.439], [1.622, 8.008, 24.28], [10.369, 1.462, 24.645], [3.852, 8.216, 14.29], [3.232, 0.326, 20.934], [10.39, 0.221, 13.924], [10.371, 5.344, 23.181], [8.624, 6.752, 22.692], [2.225, 6.909, 14.531], [8.597, 0.557, 19.023], [6.862, 0.26, 21.025], [8.622, 4.226, 22.887], [8.625, 9.475, 22.882], [3.3, 5.5, 21.02], [3.371, 6.713, 24.651], [5.506, 8.493, 19.704], [3.367, 1.459, 24.635], [1.62, 4.228, 22.892], [6.874, 6.711, 24.645], [6.917, 9.816, 19.059], [0.309, 5.674, 14.342], [5.116, 4.224, 22.882], [8.619, 2.755, 24.274], [10.368, 3.903, 24.707], [5.214, 1.722, 20.602], [3.862, 8.551, 17.487], [1.617, 6.755, 22.697], [6.085, 9.12, 14.565], [1.712, 3.236, 18.906], [3.333, 6.531, 16.15], [4.708, 4.462, 13.422], [1.32, 8.329, 13.324], [9.776, 9.143, 17.34], [0.952, 4.563, 11.895], [9.907, 4.894, 15.703], [5.024, 1.014, 15.717], [9.424, 1.513, 14.796], [3.044, 5.724, 12.992], [8.07, 5.946, 17.416], [5.725, 3.601, 14.993], [2.382, 7.484, 17.537], [3.339, 8.014, 20.804], [10.097, 8.843, 13.104], [0.999, 2.322, 17.426], [9.534, 6.56, 16.602], [6.494, 6.453, 16.74], [3.28, 3.638, 14.452], [8.133, 4.66, 16.063], [6.502, 5.077, 15.568], [0.407, 3.963, 16.746], [10.186, 4.559, 13.04], [9.795, 3.329, 14.3], [9.971, 1.447, 16.532], [1.194, 7.819, 16.134], [5.53, 5.977, 14.411], [6.426, 10.482, 15.659], [3.672, 8.625, 11.682], [5.094, 0.478, 19.011], [5.028, 2.83, 12.423], [4.242, 3.488, 17.471], [4.106, 2.612, 15.887], [4.976, 5.636, 18.984], [5.064, 8.993, 12.893]]}, "run_times": ["melt and quench of 2 cells with the learned potential PET-MAD, 64 runs (180 atoms): 3,320 to 6,117 s each on 4 vCPUs (AMD EPYC, Intel Xeon).", "r²SCAN relaxation, 128 runs (180 atoms): 128 to 906 s each on 16 vCPUs (AMD EPYC, Intel Xeon).", "HSE06 single point, 4 runs (180 atoms): 454 to 671 s each on 16 vCPUs (AMD EPYC)."]}